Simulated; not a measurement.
{"formula": "Li3Pa3Se8", "space_group": "R-3m", "property": "orbital make-up of the electronic states", "method": {"name": "r²SCAN+rVV10, with Löwdin's projections of the states", "program": "our DFT code", "known_error": "In our tests on 61 crystals, our DFT code and VASP agreed within 0.05 eV on a centre and 1 point on a share nine times in ten, but another choice of orbitals often changes a share by 10 to 60% of itself, and typically moves a centre by 0.1 eV, or by 0.3 for an early metal's d and 0.7 for a metal's p."}, "notes": ["Our DFT code projects the states on free atoms' orbitals, made orthogonal by Löwdin's method, and our own script averages over energy, so counts and shares are approximate.", "A shell's centre is the mean energy of the middle 80% of its filled states, over all its element's atoms, and its marks are the means around their 10% and 90% points. Its count includes its share of the bonds, so a formally empty shell has one too.", "Energies are from the Fermi level, and states are counted down to −12 eV, or −17 for Pa 6d and Se 4p. A shell may have gaps between its marks, so its centre is a mean and needn't be a level. Weight in a distant band can pull a mark far out, and the centre too.", "In reality the 5f states of Pa are much changed by spin–orbit coupling and by correlation, which are left out, so their figures are only a rough guide.", "Densities of states are of both spins, and are converged to about 5%, except beside narrow peaks and in dips. Those at the Fermi level are averaged over about 0.1 eV, so beside a steep edge they take in its tail.", "The rest of the states lies in shells that aren't named, such as most elements' outer s, or in no orbital, as between the atoms. Most metals' empty p shells aren't projected on, so their neighbours' counts and shares take in part of that weight.", "The d shell of Pa is wide enough to take in part of the neighbours' states, so its weight in the filled states and at the Fermi level can be too high.", "These states are calculated without spin–orbit coupling, which would split Se 4p.", "The remaining notes are on the crystal's structure and ground state.", "Few compounds of Pa have been made, so a missing competing phase is likelier than usual.", "A partly filled 5f shell has several states in r²SCAN, and a calculation can end in one that is up to 0.1 eV per atom above the lowest, with another gap and another ranking of the magnetic orders.", "r²SCAN puts the filled 5f levels of protactinium too high and the empty ones too low, which can close a gap, and then makes its magnetic order unreliable.", "r²SCAN+rVV10 can give a metal moments that are too large, or that the real one lacks, and can choose the wrong order."], "caution": "The crystal's structure or ground state is in some doubt; see the notes after the results.", "values": {"filled_shells": {"Pa 6d": {"electrons_per_atom": 2.5, "centre_eV": null, "lower_mark_eV": null, "upper_mark_eV": -2.5}, "Pa 5f": {"electrons_per_atom": 1.7, "centre_eV": -1.57, "lower_mark_eV": -3.2, "upper_mark_eV": -0.1}, "Se 4p": {"electrons_per_atom": 4.5, "centre_eV": -3.04, "lower_mark_eV": -4.3, "upper_mark_eV": -1.9}}, "states_at_the_fermi_level_per_eV_per_atom": 0.27, "mean_states_per_eV_per_atom_in_ranges_from_the_fermi_level": {"−1.5 to 0 eV": 0.097, "−0.3 to 0 eV": 0.45, "0 to 0.3 eV": 0.13, "0 to 1.5 eV": 1.51}, "shares_at_the_fermi_level_percent": {"Pa 5f": 93, "Pa 6d": 4, "Se 4p": 2, "the rest": 1}, "states_at_the_fermi_level_per_eV_per_atom_of_its_element": {"Pa 6d": 0.051, "Pa 5f": 1.16, "Se 4p": 0.01}}, "structure": {"cell": {"a": 8.358, "c": 18.944}, "sites": [["Li", "3a", 0, 0, 0], ["Li", "6c", 0, 0, 0.3914], ["Pa", "9d", 0.5, 0, 0.5], ["Se", "6c", 0, 0, 0.2499], ["Se", "18h", 0.1575, 0.8425, 0.0859]], "relaxed_in": "r²SCAN+rVV10", "starting_structure": "a calculated one from the Alexandria database"}, "ground_state": {"method": "r²SCAN+rVV10", "program": "our DFT code", "energy_above_hull_meV_per_atom": 62, "magnetic_order": "ferromagnetic", "kind_of_order_is_decided_in_this_method": false}, "notes_on_the_results": {"notes": ["Part of Pa 6d lies far down, among the s bands, which pull its lower mark down to −13.1 eV, and can pull its centre too, which comes out at −4.80 eV, so neither is given as a value.", "Within 1.5 eV of the Fermi level the density of states, per eV and atom and averaged over about 0.1 eV, is highest (2.63) at +0.90 eV. Unaveraged, it is under 0.002, as in a gap or a very light band, from about −1.48 to −0.32 eV.", "The remaining notes are on the crystal's structure and ground state.", "The ground state's moments on protactinium are the spins alone, without the orbital moments that spin–orbit coupling brings. The real moments on protactinium, and their order, may be quite different, or they may vanish.", "The magnetic order is undecided, since the lowest states are too close to rank with confidence.", "A distortion to a lower symmetry strains the crystal by up to 1.1% and shifts atoms by up to 0.04 Å, which is averaged out in the structure that is given.", "Spin–orbit coupling takes the ground state's density of states at the Fermi level from 0.27 to 0.65 per eV per atom. So large a change may come from a sharp peak, and is then unreliable."]}, "run_times": {"this_property": ["Our DFT code, r²SCAN+rVV10 single point with density of states (28 atoms, 75 k-points, 432-point k-mesh for the density of states, spin-polarised): 37 min on 32 vCPUs (Intel Xeon)."]}}